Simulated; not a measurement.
{"formula": "Sc2PtAuGa4", "space_group": "Amm2", "property": "optical response and colour of a metal", "method": {"name": "r²SCAN", "program": "dft", "known_error": "In our tests on 21 metals, its reflectance near 633 nm missed the measured one by 4 percentage points in the median, but by 19 to 28 in copper, TiN and AuAl₂, and in an earlier test by 38 in VN."}, "notes": ["The spectrum is that of independent particles, without local fields or spin–orbit coupling. The free electrons' damping isn't calculated, but taken as 0.1 eV. The transitions between bands are smeared by 0.1 eV, and their lifetimes, which would smooth peaks and dips, are left out.", "A reflectance is a flat surface's at normal incidence, and the colour is that of its mirror reflection in daylight. They and ε are means over polarisations. The film is free-standing and has that mean ε, and the sunlight is AM1.5G. The sphere is far smaller than the wavelength, and a value for a range is a mean over photon energy.", "The lowest plasmon is taken as the first energy at which ε₁ rises through zero with an ε₂ under 2, or under 5 if that zero is sharp. The strongest peak of energy loss can lie far higher. Over 8 eV ε₁ often grazes zero, so the plasmon can be many eV wide, and another zero could have counted. Its energy hasn't been tested against measurement."], "structure": {"cell": {"a": 6.521, "b": 4.271, "c": 9.849}, "sites": [["Sc", "2a", 0, 0, 0], ["Sc", "2b", 0.5, 0, 0.1684], ["Pt", "2a", 0, 0, 0.2868], ["Au", "2b", 0.5, 0, 0.8795], ["Ga", "4c", 0.1979, 0, 0.7077], ["Ga", "4c", 0.2944, 0, 0.4581]], "relaxed_in": "r²SCAN", "starting_structure": "a calculated one from the Open Quantum Materials Database"}, "values": {"unscreened_plasma_energy_of_free_electrons_eV": 3.59, "least_unscreened_plasma_energy_over_polarisations_eV": 2.56, "polarisation_of_plasmon_and_onset": "along b", "lowest_plasmon_eV": 14.48, "interband_onset_eV": null, "reflectance_percent": {"450 nm": 53, "550 nm": 54, "633 nm": 55, "650 nm": 54}, "permittivity_at_633_nm": {"ε1": 3.9, "ε2": 25}, "interband_ε2": {"0.5 eV": 30, "0.75 eV": 29, "1 eV": 28, "1.25 eV": 30, "1.5 eV": 28, "2 eV": 25, "3 eV": 15, "5 eV": 8.6}, "colour_CIELAB": {"L*": 79, "a*": 0, "b*": 2, "C*": 2}, "sunlight_absorbed_by_an_opaque_piece_percent": 44, "daylight_through_a_10_nm_film_percent": 20, "width_of_hyperbolic_range_eV": 0.0, "absorption_of_a_small_sphere_in_water_um2_per_um3": {"400 to 700 nm": 13, "700 to 1350 nm": 4.4}, "mean_interband_ε2_from_800_to_2500_nm": 29}, "ground_state": {"method": "r²SCAN", "program": "dft", "energy_above_hull_meV_per_atom": 0, "magnetic_order": "none"}, "notes_on_the_results": {"notes": ["The free electrons' plasma energy is 3.59 eV (2.6 along a, 4.2 along b and 3.8 along c). The plasmon is given for light polarised along b, where the crystal conducts best. That polarisation's ε₁ first rises through zero at 0.88 eV, but with an ε₂ of 28 that is too damped to count as a plasmon. The lowest zero that is sharp, or has little loss, is the plasmon at 14.48 eV.", "For light polarised along b, the ε₂ of the transitions between bands is already over 1 at 0.3 eV, the lowest energy that is looked at, so no onset is given. A clear window, in which it stays under 1 just above the plasmon, is looked for only where the plasmon lies under 5 eV.", "At 633 nm, by axis, ε is 3.8 + 30i along a, 6.6 + 19i along b and 1.3 + 27i along c. Depending on the polarisation, it reflects 58% along a, 48% along b and 58% along c, a contrast of 10 points.", "The absorption of a small sphere of it in water has no strong, clear peak between 0.5 and 5 eV, but rises to 57 μm² per μm³ by 5 eV. The sphere's plasmon needs ε₁ near −3.5 and a small ε₂.", "From 2.05 eV to 4.04 eV, ε₁ is negative for one polarisation and positive for another, and that is the widest of several such stretches. But to count as hyperbolic it has to be larger in size than ε₂ in both, and no such range is 0.05 eV wide. Within that stretch it comes nearest at 2.94 eV, where ε is −1.3 + 18i along a, 4.3 + 15i along b and −4.1 + 14i along c."]}, "run_times": {"this_property": ["r²SCAN single point with independent-particle optics (8 atoms, 480 k-points, 240-point k-mesh for the optics, 112 bands, k·p interpolation between the k-points): 98 s on 4 vCPUs (AMD EPYC)."]}}